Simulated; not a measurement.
{"formula": "CdGaON", "space_group": "Pca2_1", "property": "Seebeck coefficient against doping and temperature", "of": {"carriers": "holes"}, "method": {"name": "Boltzmann equation at a constant relaxation time, on r²SCAN's bands with spin–orbit coupling", "program": "The DFT code and BoltzTraP2 26.3.1", "known_error": "In our tests on 18 doped crystals with gaps under 1 eV in r²SCAN, it missed 76 measured coefficients by 24 μV/K in the median, and nine in ten by under 100."}, "notes": ["BoltzTraP2 interpolated the bands from 163 k-points that symmetry leaves distinct, and misses further points near the edges by about 1 meV.", "Each mass is that of one parabolic band with as many holes and the same conductivity or Seebeck coefficient. Those are of the holes alone, and count the undoped crystal's own among them.", "The values without an axis are for grains of all orientations side by side.", "While one sign of carrier conducts, the coefficient depends on how the relaxation time changes with energy, and not on its length. The second set of values has scattering in proportion to the density of states, which in doped crystals missed measurements by more, nearly always falling short, and sometimes had the wrong sign.", "The highest power factor is sought among the dopings of 10¹⁷ to 10²¹ per cm³ that give the coefficient the carriers' own sign, and leave the Fermi level within 0.5 eV of the gap.", "Doping only moves the Fermi level in the static crystal's bands, which is crude at 10²¹ per cm³. Phonon drag and polarons are left out, and whether the crystal can be so doped or so heated isn't calculated.", "The remaining notes are on the crystal's structure and ground state.", "The gap of an oxide of Zn, Cd, In or tetravalent Sn in r²SCAN is often half the real one."], "caution": "Some of these results are doubtful; see the notes after them.", "values": {"net_doping_per_cm3": [1e+18, 1e+19, 1e+20, 1e+21], "seebeck_coefficient_microvolt_per_K": {"300 K": [617, 420, 227, 73], "600 K": [701, 504, 308, 126], "900 K": [244, 540, 351, 161]}, "seebeck_coefficient_with_scattering_by_density_of_states_microvolt_per_K": {"300 K": [553, 356, 173, 46], "600 K": [581, 450, 256, 89], "900 K": [-534, 142, 299, 119]}, "seebeck_coefficient_by_axis_microvolt_per_K": {"a": {"300 K": [623, 425, 231, 77], "600 K": [706, 509, 312, 131], "900 K": [299, 546, 355, 164]}, "b": {"300 K": [594, 396, 205, 55], "600 K": [673, 478, 283, 107], "900 K": [-166, 504, 336, 156]}, "c": {"300 K": [619, 421, 230, 73], "600 K": [703, 505, 309, 125], "900 K": [369, 542, 350, 158]}}, "conductivity_over_relaxation_time_1e18_per_ohm_m_s": {"300 K": [0.019, 0.19, 1.9, 18], "600 K": [0.018, 0.18, 1.8, 16], "900 K": [0.027, 0.16, 1.6, 15]}, "conductivity_over_relaxation_time_by_axis_1e18_per_ohm_m_s": {"a": {"300 K": [0.022, 0.22, 2.3, 22], "600 K": [0.022, 0.22, 2.2, 21], "900 K": [0.032, 0.21, 2.0, 19]}, "b": {"300 K": [0.0075, 0.074, 0.72, 5.0], "600 K": [0.0058, 0.058, 0.57, 4.4], "900 K": [0.015, 0.048, 0.46, 3.9]}, "c": {"300 K": [0.026, 0.26, 2.7, 26], "600 K": [0.025, 0.25, 2.5, 24], "900 K": [0.034, 0.23, 2.3, 21]}}, "undoped_seebeck_coefficient_microvolt_per_K": {"600 K": -566, "900 K": -378}, "undoped_seebeck_coefficient_with_scattering_by_density_of_states_microvolt_per_K": {"600 K": -693, "900 K": -449}, "undoped_seebeck_coefficient_by_axis_microvolt_per_K": {"a": {"600 K": -541, "900 K": -354}, "b": {"600 K": -692, "900 K": -479}, "c": {"600 K": -483, "900 K": -313}}, "undoped_conductivity_over_relaxation_time_1e18_per_ohm_m_s": {"600 K": 0.0015, "900 K": 0.043}, "undoped_conductivity_over_relaxation_time_by_axis_1e18_per_ohm_m_s": {"a": {"600 K": 0.0016, "900 K": 0.047}, "b": {"600 K": 0.0013, "900 K": 0.039}, "c": {"600 K": 0.0015, "900 K": 0.042}}, "undoped_carriers_of_each_sign_per_cm3": {"600 K": 8300000000000000.0, "900 K": 2.7e+17}, "fermi_level_below_the_valence_band_top_eV": {"300 K": [-0.11, -0.05, 0.01, 0.14], "600 K": [-0.29, -0.17, -0.05, 0.12], "900 K": [-0.48, -0.31, -0.13, 0.09]}, "conductivity_mass_in_electron_masses": {"300 K": [1.5, 1.5, 1.5, 1.6], "600 K": [1.6, 1.6, 1.6, 1.7], "900 K": [1.8, 1.8, 1.8, 1.9]}, "seebeck_mass_in_electron_masses": {"300 K": [2.6, 2.6, 2.6, 2.5], "600 K": [2.5, 2.5, 2.5, 2.4], "900 K": [2.4, 2.4, 2.4, 2.3]}, "highest_power_factor_over_relaxation_time_1e10_W_per_m_K2_s": {"300 K": 12, "600 K": 27, "900 K": 38}, "doping_at_that_power_factor_per_cm3": {"300 K": 3e+20, "600 K": 6e+20, "900 K": 9e+20}, "seebeck_coefficient_at_that_power_factor_microvolt_per_K": {"300 K": 138, "600 K": 159, "900 K": 173}, "gap_of_these_bands_eV": 0.86}, "structure": {"cell": {"a": 5.803, "b": 6.92, "c": 5.347}, "sites": [["Cd", "4a", 0.0711, 0.1448, 0], ["Ga", "4a", 0.0909, 0.6051, 0.0097], ["O", "4a", 0.0479, 0.1516, 0.4268], ["N", "4a", 0.1042, 0.5937, 0.3694]], "relaxed_in": "r²SCAN", "starting_structure": "a calculated one from the Open Quantum Materials Database"}, "ground_state": {"method": "r²SCAN", "program": "dft", "energy_above_hull_meV_per_atom": 51, "magnetic_order": "none"}, "notes_on_the_results": {"notes": ["The undoped crystal's own electrons and holes change the coefficient by 10 μV/K or more up to 10¹⁸ per cm³ at 900 K, and the second set's often at heavier doping and lower temperature too. Those values hang on the gap, and on giving electrons and holes the same relaxation time. r²SCAN usually makes a gap too narrow. HSE06 gives these bands a gap of 1.64 eV.", "The bands have a gap of 0.86 eV, against a gap of 0.87 eV without spin–orbit coupling.", "Within 0.3 eV of their top, the valence bands have maxima at Γ (one valley, shared by 2 bands).", "The undoped values hang on the gap, and the coefficient above all on the assumption that electrons and holes have the same relaxation time. At 600 K they hold only for a perfect crystal, since a real one's defects can outnumber so few carriers. At 300 K the gap is too wide for the sums to give them."]}, "run_times": {"this_property": ["r²SCAN+SOC single point with band energies, 4 runs (16 atoms, 96 k-points): from 29 s (bands at 45 k-points) to 56 s (bands at 53 k-points) on 16 vCPUs, summing to 2.8 min.", "BoltzTraP2, band interpolation and Boltzmann transport (16 atoms, 14 bands, 163 irreducible k-points): 11 s on 4 vCPUs (Intel Xeon).", "BoltzTraP2, band interpolation and search for valleys (16 atoms, 14 bands, 163 irreducible k-points): 7 s on 4 vCPUs (Intel Xeon).", "Together these used 46 vCPU-minutes."]}}